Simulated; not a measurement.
{"molecule": "Ni(O2CH)", "what": "The cross section and rate for the ionisation of (formato)nickel by electrons, with its polarisability, in the gas", "formula": "CHNiO2", "ligands": {"O2CH": "formato"}, "about": "Each species is calculated as one molecule in vacuum, in its lowest form found. Molecules are chosen to fill series, and some have never been made.", "series": ["The ions of M(O2CH), in the gas", "The ions of NiX, in the gas"], "method": {"structure": "The lowest form found of the neutral, a doublet, from starts that the learned potential OrbMol-v2 proposed. It was relaxed in ωB97X-D3(BJ), in PySCF.", "cross_section": "The binary-encounter-Bethe (BEB) model of Kim and Rudd (Phys. Rev. A 50, 3954), a formula with no fitted constant, on the binding and kinetic energies of Hartree–Fock orbitals from PySCF 2.15.1. Those are in def2-TZVP. The level with the largest share (98%) of the orbital that ωB97X-D3(BJ)'s ion lacks is moved to ωB97M-V's vertical ionisation energy, as is any that lies above that, and the others keep Hartree–Fock's energies, which are often too deep. The rates depend strongly on those levels, so they're rougher than the peak. It's the total over all the ions that a collision gives, but leaves out excitation followed by autoionisation. Orbitals of like energies are listed together. Atoms beyond Ne have that basis uncontracted, and SBKJC core potentials, after Huo and Kim (Chem. Phys. Lett. 319, 576). Ionisation from those cores is left out.", "on_G₀W₀'s_levels": "The same sum, on ωB97X-D3(BJ)'s orbitals in that basis, with their binding energies from PySCF's G₀W₀ (density-fitted, by analytic continuation), and with no level moved. Each estimates a band of the photoelectron spectrum, without spin–orbit coupling, though beyond about 20 eV a real band often breaks up into satellites. Levels that DFT puts deeper than 40 eV only keep DFT's energies, and are marked so. A level's make-up is Löwdin's, in the free atoms' orbitals. Each spin has levels of its own, which only roughly stand for the ion's multiplets.", "dipole_and_polarisability": "ωB97M-V without its VV10 term, in PySCF, with all electrons in x2c-TZVPPall and diffuse functions. The polarisability is the electronic part alone, from the dipole in small static fields."}, "checks_against_measurements": ["On 1 measured peak cross section of a transition metal's compound, BEB on Hartree–Fock's levels is off by 0.30 Å² (2.0%), but that is too few to judge. BEB on G₀W₀'s levels is off by 9.7%.", "The rates, and the cross sections away from the peak, aren't checked.", "On 23 measured first photoelectron bands of transition metals' compounds (mostly closed shells), G₀W₀ is off by a mean of 0.25 eV (2.6%) and at most 0.7 eV, which passes the limit of 5% that was set beforehand. Their deeper levels aren't checked.", "On 16 measured polarisabilities (of hydrides, halides, three metallocenes and OsO4), ωB97M-V is off by a mean of 0.31 Å³ (3.6%), which passes the limit of 6% that was set beforehand, as do its trends. It had no case like this one, so this counts as unchecked."], "vertical_ionisation_energy_eV": {"ωB97M-V": 8.48, "PBE0-D3(BJ)": 8.37, "r²SCAN-D4": 8.26, "B2GP-PLYP-D3(BJ)": 8.91, "CCSD(T)": 8.62}, "Hartree–Fock_orbitals_[binding_eV,kinetic_eV,electrons]": [[10.3, 195.4, 1, "moved to the ionisation energy"], [11.0, 143.9, 1], [11.4, 86.6, 1], [11.5, 102.6, 1], [11.5, 217.1, 1], [11.9, 133.7, 1], [12.3, 66.4, 1], [12.3, 140.8, 1], [12.6, 89.9, 1], [12.9, 209.9, 2], [13.3, 154.6, 1], [13.3, 205.6, 1], [13.6, 219.8, 1], [15.2, 172.1, 1], [16.0, 51.5, 1], [16.1, 57.8, 1], [17.0, 62.0, 1], [17.6, 94.1, 1], [18.5, 60.7, 2], [21.8, 48.4, 2], [35.2, 77.2, 2], [38.4, 68.0, 2], [82.8, 124.5, 3], [85.2, 125.1, 1], [87.3, 125.7, 2], [128.8, 65.7, 1], [132.0, 66.0, 1], [308.8, 436.1, 2], [558.5, 794.4, 4]], "BEB_cross_section_Å²": {"10 eV": 0.0358, "12 eV": 0.133, "15 eV": 0.717, "20 eV": 1.98, "30 eV": 4.19, "50 eV": 6.48, "70 eV": 7.42, "100 eV": 7.85, "200 eV": 7.25, "500 eV": 4.94, "1000 eV": 3.21}, "its_peak": {"eV": 111, "Å²": 7.87}, "BEB_rate_coefficient_for_Maxwellian_electrons_m³_per_s": {"kT = 2 eV": {"value": 1.2e-16, "with_the_methods'_highest_and_lowest_ionisation_energies": [1.1e-16, 1.2e-16]}, "kT = 3 eV": {"value": 1e-15, "with_the_methods'_highest_and_lowest_ionisation_energies": [9.7e-16, 1e-15]}, "kT = 5 eV": {"value": 7.2e-15, "with_the_methods'_highest_and_lowest_ionisation_energies": [7.1e-15, 7.3e-15]}, "kT = 10 eV": {"value": 4.2e-14, "with_the_methods'_highest_and_lowest_ionisation_energies": [4.2e-14, 4.2e-14]}}, "on_G₀W₀'s_levels": {"G₀W₀_levels_[binding_eV,kinetic_eV,electrons,make-up]": [[8.1, 197.4, 1, "87% Ni 3d"], [8.7, 219.1, 2, "93% Ni 3d"], [9.2, 210.5, 1, "88% Ni 3d"], [9.4, 205.6, 1, "80% Ni 3d"], [9.6, 149.8, 1, "57% O 2p, 40% Ni 3d"], [9.6, 227.4, 2, "96% Ni 3d"], [10.2, 229.2, 1, "96% Ni 3d"], [11.1, 73.7, 2, "92% O 2p"], [11.2, 90.8, 1, "80% O 2p"], [11.7, 60.8, 1, "66% O 2p"], [11.9, 68.8, 1, "61% O 2p"], [12.1, 151.3, 1, "51% Ni 3d, 46% O 2p"], [14.9, 48.8, 2, "59% O 2p, 36% C 2p"], [15.6, 64.2, 1, "75% O 2p"], [15.8, 71.2, 1, "71% O 2p"], [16.6, 61.9, 2, "58% O 2p"], [19.8, 47.0, 2, "25% C 2p, 22% O 2p"], [30.0, 78.8, 2, "68% O 2s, 28% C 2p"], [33.0, 68.6, 2, "55% O 2s, 25% C 2s"], [71.9, 124.6, 4, "100% Ni 3p", "DFT's"], [73.9, 125.3, 2, "100% Ni 3p", "DFT's"], [113.4, 65.7, 2, "100% Ni 3s", "DFT's"], [282.6, 435.5, 2, "99% C 1s", "DFT's"], [522.6, 793.8, 4, "100% O 1s", "DFT's"]], "BEB_cross_section_Å²": {"10 eV": 0.146, "12 eV": 0.578, "15 eV": 1.55, "20 eV": 3.31, "30 eV": 5.97, "50 eV": 8.59, "70 eV": 9.56, "100 eV": 9.91, "200 eV": 8.95, "500 eV": 6.01, "1000 eV": 3.89}, "its_peak": {"eV": 102, "Å²": 9.92}, "BEB_rate_coefficient_for_Maxwellian_electrons_m³_per_s": {"kT = 2 eV": 3e-16, "kT = 3 eV": 2.2e-15, "kT = 5 eV": 1.3e-14, "kT = 10 eV": 6.3e-14}, "agreement": "Its first level, at 8.14 eV, is 4% below ωB97M-V's vertical ionisation energy without its spin–orbit shift. Its peak is 26% above that on Hartree–Fock's levels, and its rate at kT = 3 eV is 113% above theirs."}, "in_ωB97M-V": {"dipole_moment_D": 2.68, "mean_polarisability_Å³": 6.16}, "atoms_in_ωB97X-D3(BJ)_Å": "Ni 0.000 0.000 0.000; O -1.487 1.365 0.041; C -2.276 0.382 0.006; O -1.854 -0.806 -0.036; H -3.360 0.565 0.014", "run_times": ["ωB97X-D3(BJ) relaxations of a neutral species, with its vibrations, and its single points in four functionals and with spin–orbit coupling, and its ions at that structure, its Hartree–Fock orbitals and its dipole in small fields, in PySCF (5 atoms): 581 s on 4 vCPUs (AMD EPYC).", "ωB97X-D3(BJ) single points of a neutral and its cation, with the neutral's Hartree–Fock orbitals and G0W0 levels, in PySCF (5 atoms): 83 s on 4 vCPUs (Intel Xeon)."]}